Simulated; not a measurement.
{"formula": "AgHfVO5", "space_group": "C2/c", "property": "band gap under pressure", "method": {"name": "r²SCAN, from cells of slightly less and more volume with the shape and atoms relaxed, at 0 K", "program": "dft", "known_error": "In our tests of r²SCAN on nine mostly stiff crystals without moments, the gap's dE/d ln V was on average 1.0 eV from the measured one and its dE/dP 7 meV per GPa, though a soft crystal's error per GPa can be many times that."}, "notes": ["The slopes leave out spin–orbit coupling, which can change them.", "The remaining notes are on the crystal's structure and ground state.", "r²SCAN puts Cu's and Ag's filled d levels too high, so such a compound's gap is typically 0.8 to 1.5 eV too narrow, and can close."], "caution": "Some of these results are doubtful; see the notes after them.", "values": {"gap_slope_with_pressure_meV_per_GPa": -28.1, "gap_slope_with_log_volume_eV": 1.17, "least_direct_gap_slope_with_log_volume_eV": null, "hydrostatic_bulk_modulus_GPa": 41.9}, "structure": {"cell": {"a": 7.378, "b": 8.883, "c": 7.685, "beta": 115.1}, "sites": [["Ag", "4e", 0, 0.3214, 0.25], ["Hf", "4a", 0, 0, 0], ["V", "4e", 0, 0.6659, 0.25], ["O", "4e", 0, 0.0713, 0.25], ["O", "8f", 0.0748, 0.2202, 0.6141], ["O", "8f", 0.1947, 0.4461, 0.8965]], "relaxed_in": "r²SCAN", "starting_structure": "a calculated one from the Alexandria database"}, "ground_state": {"method": "r²SCAN", "program": "dft", "energy_above_hull_meV_per_atom": 33, "band_gap_eV": 2.26, "band_gap_with_spin_orbit_eV": 2.22, "magnetic_order": "none"}, "notes_on_the_results": {"notes": ["With 2% less and more volume (steps of 0.02 in ln V), and the shape and atoms relaxed, the pressure changes by +0.79 and −0.88 GPa, which is a bulk modulus of 41.9 GPa. Each 1% of volume changes a by 1.03%, b by −0.15% and c by 0.40%, and the angles too.", "The r²SCAN gap changes by −27 meV when squeezed and by +20 meV when stretched, so dE/d ln V is 1.17 eV and dE/dP is −28.1 meV per GPa.", "The least direct gap changes by −32 meV when squeezed and by +19 meV when stretched. Those make no single slope. The squeezed side alone gives a dE/d ln V of 1.62 eV and the stretched side 0.94, and neither counts as a result.", "A small strain leads to a lower energy, so the structure may be unstable, and these results are for it with its symmetry kept."]}, "run_times": {"this_property": ["r²SCAN relaxation in a fixed cell, 9 runs (16 atoms, 175 k-points): from 11 s (1 step) to 25 s (5 steps) on 16 vCPUs (AMD EPYC), summing to 2.9 min.", "r²SCAN single point with band energies, 3 runs (16 atoms, 45 k-points, bands at 61 k-points): 7 to 9 s each on 16 vCPUs (AMD EPYC), summing to 23 s.", "Together these used 53 vCPU-minutes."]}}